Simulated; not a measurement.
{"formula": "Ba3Tm2O5Cl2", "space_group": "I4/mmm", "property": "orbital make-up of the electronic states", "method": {"name": "r²SCAN, with Löwdin's projections of the states", "program": "our DFT code", "known_error": "In our tests on 61 crystals, our DFT code and VASP agreed within 0.05 eV on a centre and 1 point on a share nine times in ten, but another choice of orbitals often changes a share by 10 to 60% of itself, and typically moves a centre by 0.1 eV, or by 0.3 for an early metal's d and 0.7 for a metal's p."}, "notes": ["Our DFT code projects the states on free atoms' orbitals, made orthogonal by Löwdin's method, and our own script averages over energy, so counts and shares are approximate.", "A shell's centre is the mean energy of the middle 80% of its filled states, over all its element's atoms, and its marks are the means around their 10% and 90% points. Its count includes its share of the bonds, so a formally empty shell has one too.", "What a shell has below the lowest energy that is counted, as in the 2s bands of N, O and F, is left out, so its count can be short.", "Energies are from the valence-band top, and states are counted down to −12 eV, or −17 for Ba 5p. A shell may have gaps between its marks, so its centre is a mean and needn't be a level. Weight in a distant band can pull a mark far out, and the centre too.", "The shares of the highest filled and the lowest empty state are means over any states that are degenerate with them. Those within 0.3 eV can differ, since a flatter band nearby can outweigh that state.", "The rest of the states lies in shells that aren't named, such as most elements' outer s, or in no orbital, as between the atoms. Most metals' empty p shells aren't projected on, so their neighbours' counts and shares take in part of that weight.", "The empty d shell of Ba is projected on for the shares, and not for the counts.", "The d shells of Ba and Tm are wide enough to take in part of the neighbours' states, so their weight in the filled states can be too high.", "These states are calculated without spin–orbit coupling, which would split Ba 5p.", "The remaining notes are on the crystal's structure and ground state.", "Tm is calculated as trivalent, with its 4f electrons held in the core, so their moment and levels are left out. Its PAW file is pslibrary's, regenerated with an added f projector that was set by agreement with VASP.", "Tm's empty 4f level may really lie below the conduction band, and narrow the gap.", "The gap in r²SCAN is usually too narrow, unless a real 4f level lies inside it."], "values": {"filled_shells": {"Ba 5p": {"electrons_per_atom": 5.9, "centre_eV": -11.11, "lower_mark_eV": -11.7, "upper_mark_eV": -10.5}, "Tm 5d": {"electrons_per_atom": 1.4, "centre_eV": -1.93, "lower_mark_eV": -4.8, "upper_mark_eV": -1.1}, "O 2p": {"electrons_per_atom": 5.1, "centre_eV": -1.23, "lower_mark_eV": -2.3, "upper_mark_eV": -0.3}, "Cl 3p": {"electrons_per_atom": 5.7, "centre_eV": -2.76, "lower_mark_eV": -3.4, "upper_mark_eV": -2.0}}, "shares_within_0.3_eV_of_the_valence_band_top_percent": {"O 2p": 92, "Ba 5d": 3, "Tm 5d": 2, "Cl 3p": 1, "the rest": 3}, "shares_within_0.3_eV_of_the_conduction_band_bottom_percent": {"Ba 5d": 88, "Tm 5d": 1, "O 2p": 1, "the rest": 10}, "shares_of_the_highest_filled_state_percent": {"O 2p": 93, "Cl 3p": 2, "Tm 5d": 1, "the rest": 3}, "shares_of_the_lowest_empty_state_percent": {"Ba 5d": 88, "Tm 5d": 1, "the rest": 11}}, "structure": {"cell": {"a": 4.365, "c": 24.783}, "sites": [["Ba", "2a", 0, 0, 0], ["Ba", "4e", 0, 0, 0.1609], ["Tm", "4e", 0, 0, 0.4159], ["O", "2b", 0, 0, 0.5], ["O", "8g", 0, 0.5, 0.0949], ["Cl", "4e", 0, 0, 0.2958]], "relaxed_in": "r²SCAN", "starting_structure": "a calculated one from the Open Quantum Materials Database"}, "ground_state": {"method": "r²SCAN", "program": "our DFT code", "energy_above_hull_meV_per_atom": 0, "magnetic_order_without_4f_moments": "none"}, "notes_on_the_results": {"notes": ["The highest energy at which Ba 5p holds most of the states is −10.58 eV, and the next band begins 7.00 eV above that."]}, "run_times": {"this_property": ["Our DFT code, r²SCAN single point with density of states, 2 runs (12 atoms, 6×6×6 k-mesh, 13×13×13 k-mesh for the density of states): 21 to 24 s each on 16 vCPUs (AMD EPYC).", "Of these, the runs added for the analysis of the shells (methods run: r²SCAN) used 6.4 vCPU-minutes.", "Of these, the runs added for the analysis of the band edges (methods run: r²SCAN) used 5.6 vCPU-minutes.", "A calculation may also rest on runs that weren't added for it."]}}